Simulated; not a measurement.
{"formula": "KRuF6", "space_group": "R-3m", "property": "band gap and magnetic moments under pressure", "method": {"name": "r²SCAN, from cells of slightly less and more volume with the shape and atoms relaxed, at 0 K", "program": "dft", "known_error": "In our tests of r²SCAN on nine mostly stiff crystals without moments, the gap's dE/d ln V was on average 1.0 eV from the measured one and its dE/dP 7 meV per GPa, though a soft crystal's error per GPa can be many times that, and those tests say nothing of a magnet's slopes."}, "notes": ["The remaining notes are on the crystal's structure and ground state.", "r²SCAN can choose the wrong magnetic order, or give one to a crystal that really has none."], "caution": "Some of these results are doubtful; see the notes after them.", "values": {"gap_slope_with_pressure_meV_per_GPa": -13.6, "gap_slope_with_log_volume_eV": 0.3, "least_direct_gap_slope_with_log_volume_eV": 0.3, "log_moment_slope_with_log_volume": 0.02, "hydrostatic_bulk_modulus_GPa": 21.7}, "structure": {"cell": {"a": 7.52, "c": 7.303}, "sites": [["K", "3a", 0, 0, 0], ["Ru", "3b", 0, 0, 0.5], ["F", "18h", 0.1155, 0.8845, 0.6515]], "relaxed_in": "r²SCAN", "starting_structure": "a calculated one from the Materials Project"}, "ground_state": {"method": "r²SCAN", "program": "dft", "energy_above_hull_meV_per_atom": 0, "band_gap_eV": 2.27, "magnetic_order": "antiferromagnetic"}, "notes_on_the_results": {"notes": ["With 2% less and more volume (steps of 0.02 in ln V), and the shape and atoms relaxed, in the same magnetic order, the pressure changes by +0.47 and −0.40 GPa, which is a bulk modulus of 21.7 GPa. Each 1% of volume changes a by 0.31% and c by 0.39%.", "The r²SCAN gap changes by −6 meV when squeezed and by +6 meV when stretched, so dE/d ln V is 0.30 eV and dE/dP is −13.6 meV per GPa.", "The gap stays direct, so the least direct gap has nearly the same slope.", "The integral of the spin density's size, which is 0.39 μB per atom, changes by −0.05% when squeezed and by +0.05% when stretched, so d ln m/d ln V is 0.02.", "A slope of under 1 eV in the volume is within the method's error, so even its sign is unsure.", "The remaining notes are on the crystal's structure and ground state.", "Without a U, the gap in r²SCAN of a compound with moments on an open d shell can be several times too narrow.", "The ground state leaves out spin–orbit coupling, which is strong on Ru, and can change or remove the moments, and with them the order and any gap."]}, "run_times": {"this_property": ["r²SCAN relaxation in a fixed cell, 7 runs (16 atoms, 175 k-points, spin-polarised): from 11 s to 14 s (both of those: 3 steps) on 16 vCPUs (AMD EPYC), summing to 88 s.", "r²SCAN single point with band energies, 3 runs (16 atoms, 175 k-points, spin-polarised): from 10 s (bands at 26 k-points) to 10 s (bands at 25 k-points) on 16 vCPUs (AMD EPYC), summing to 30 s.", "Together these used 31 vCPU-minutes."]}}